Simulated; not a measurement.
{"formula": "NaBa4U3O12", "space_group": "Im-3m", "property": "band gap", "method": {"name": "HSE06, without phonons or spin–orbit coupling", "program": "dft", "known_error": "We have no test on such magnets, and in our tests on four magnetic dioxides of actinides HSE06 missed the measured gap by 0.3 eV on average."}, "notes": ["Spin–orbit coupling, which is left out, splits a partly filled f shell, and may change this gap markedly.", "The remaining notes are on the crystal's structure and ground state.", "The ground state's moments on uranium are the spins alone, without the orbital moments that spin–orbit coupling brings. The real moments on uranium, and their order, may be quite different, or they may vanish.", "r²SCAN+U can choose the wrong magnetic order, or give one to a crystal that really has none."], "caution": "The crystal's structure or ground state is in some doubt; see the notes after the results.", "values": {"band_gap_eV": 3.82, "gap_type": null, "least_direct_gap_eV": null, "band_gap_with_spin_orbit_eV": null, "sizes_of_the_largest_moments_within_atomic_spheres_μB": {"U": 0.82}}, "structure": {"cell": {"a": 8.776}, "sites": [["Na", "2a", 0, 0, 0], ["Ba", "8c", 0.25, 0.25, 0.25], ["U", "6b", 0, 0.5, 0.5], ["O", "12d", 0.25, 0, 0.5], ["O", "12e", 0.2697, 0, 0]], "relaxed_in": "r²SCAN+U (U = 1 eV on uranium)", "starting_structure": "a calculated one from the Alexandria database"}, "ground_state": {"method": "r²SCAN+U", "program": "dft", "energy_above_hull_meV_per_atom": 0, "band_gap_eV": 2.53, "band_gap_with_spin_orbit_eV": 2.06, "magnetic_order": "antiferromagnetic"}, "notes_on_the_results": {"notes": ["Whether the gap is direct is left open, since the calculated cell, of 40 atoms, is nearly 8 copies of a smaller one, whose bands it folds together.", "HSE06 with spin–orbit coupling isn't set up here for magnets. The change that the coupling makes in r²SCAN+U would leave a gap of 3.35 eV, but what it does to this partly filled shell there needn't hold in HSE06.", "The remaining notes are on the crystal's structure and ground state.", "The ground state's band edges weren't searched for again with spin–orbit coupling, so its gap with that may be too wide."]}, "run_times": {"this_property": ["HSE06 single point with band energies, 2 runs (40 atoms, 3×3×3 k-mesh, bands at 3 k-points, spin-polarised): 4.9 to 11 min each on 32 vCPUs.", "PBEsol+U single point, 2 runs (40 atoms, 4 k-points, spin-polarised): 35 to 51 s each on 4 vCPUs (Intel Xeon).", "PBEsol+U search for the lowest filling of the orbitals (40 atoms, 4 k-points, spin-polarised, light settings): 30 s on 4 vCPUs (Intel Xeon).", "Together these used 8.5 vCPU-hours."]}}